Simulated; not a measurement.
{"formula": "Fe3(SO4)2(OH)5·2H2O", "space_group": "P1", "property": "magnetic ground state among collinear orders", "method": {"name": "r²SCAN+U+rVV10 (U = 2.5 eV on Fe)", "program": "dft", "known_error": "On oxides and halides with a U in our tests, it told rightly whether a magnet has a net moment or is an antiferromagnet in 158 of 184, missed measured ordered moments by 0.3 μB on average, and gave an order to 10 of 11 that really have none. Its competing phases and elements may have used one too. Put on one zero, their energies agreed within 0.13 meV per atom in nine of ten, but about one magnetic run in fifty ended in another state."}, "notes": ["The moments are spins alone, and a site's is that within a sphere whose radius is about 0.4 of its atom's shortest bond.", "A label such as Fe2 counts that element's sites, in the structure's order.", "In our tests on oxides, the gap in r²SCAN with a U missed measured ones by 0.5 eV on average, and was about as often too wide as too narrow."], "caution": "Some of these results are doubtful; see the notes after them.", "structure": {"cell": {"a": 6.964, "b": 7.007, "c": 7.072, "alpha": 64.18, "beta": 63.08, "gamma": 62.95}, "sites": [["Fe", "1a", 0, 0, 0], ["Fe", "1a", 0.0041, 0.5253, 0.4784], ["Fe", "1a", 0.4943, 0.0137, 0.4959], ["H", "1a", 0.1299, 0.9594, 0.4499], ["H", "1a", 0.2932, 0.6988, 0.1731], ["H", "1a", 0.3017, 0.3109, 0.216], ["H", "1a", 0.3089, 0.7356, 0.7949], ["H", "1a", 0.6833, 0.2991, 0.1835], ["H", "1a", 0.7037, 0.3233, 0.7927], ["H", "1a", 0.7687, 0.7843, 0.7002], ["H", "1a", 0.901, 0.0921, 0.3944], ["H", "1a", 0.9079, 0.1582, 0.6356], ["S", "1a", 0.2985, 0.3269, 0.8059], ["S", "1a", 0.6772, 0.7002, 0.191], ["O", "1a", 0.1264, 0.7466, 0.2198], ["O", "1a", 0.1565, 0.1916, 0.9928], ["O", "1a", 0.157, 0.5156, 0.6701], ["O", "1a", 0.2564, 0.8988, 0.7557], ["O", "1a", 0.2647, 0.2807, 0.3747], ["O", "1a", 0.3867, 0.415, 0.8931], ["O", "1a", 0.4826, 0.8435, 0.3303], ["O", "1a", 0.4935, 0.1856, 0.6672], ["O", "1a", 0.5901, 0.6075, 0.1092], ["O", "1a", 0.7313, 0.7463, 0.607], ["O", "1a", 0.7369, 0.1354, 0.2299], ["O", "1a", 0.8152, 0.8388, 0.002], ["O", "1a", 0.821, 0.5154, 0.3263], ["O", "1a", 0.8702, 0.2592, 0.7382], ["O", "1a", 0.9675, 0.0236, 0.514]], "relaxed_in": "r²SCAN+U+rVV10 (U = 2.5 eV on Fe)", "starting_structure": "a calculated one from the Materials Cloud three-dimensional crystals database, as copied in the data set Massive Atomic Diversity"}, "values": {"magnetic_order": "antiferromagnetic", "kind_of_order_is_decided_in_this_method": true, "net_moment_μB_per_formula_unit": 0.0, "site_moments_μB": {"Fe2": [3.98, -3.98], "Fe1": [3.99, -3.99], "Fe3": [4.02, -4.02], "O13": [0.05, -0.05], "O12": [0.06, -0.06], "O7": [0.06, -0.06], "O14": [0.05, -0.05], "O11": [0.08, -0.08], "O3": [0.06, -0.06], "O2": [0.05, -0.05], "O8": [0.05, -0.05]}, "list_of_orders": [{"order": "the ground state's order (spins opposed in all of the Fe1–Fe2 pairs at 3.56 Å, all of the Fe2–Fe3 pairs at 3.64 Å, all at 3.66 Å, half of the Fe1–Fe3 pairs at 3.67 Å and all of the Fe2–Fe3 pairs at 5.90 Å)", "energy_meV_per_magnetic_atom": -92}, {"order": "spins opposed in all of the Fe1–Fe2 pairs at 3.56 Å, none of the Fe2–Fe3 pairs at 3.64 Å, all at 3.66 Å, all of the Fe1–Fe3 pairs at 3.67 Å and all of the Fe2–Fe3 pairs at 5.90 Å", "energy_meV_per_magnetic_atom": -86}, {"order": "spins opposed in none of the Fe1–Fe2 pairs at 3.56 Å, all of the Fe2–Fe3 pairs at 3.64 Å, all at 3.66 Å, all of the Fe1–Fe3 pairs at 3.67 Å and none of the Fe2–Fe3 pairs at 5.90 Å", "energy_meV_per_magnetic_atom": -81}, {"order": "parallel spins", "energy_meV_per_magnetic_atom": 0}]}, "ground_state": {"method": "r²SCAN+U+rVV10", "program": "dft", "energy_above_hull_meV_per_atom": 0}, "notes_on_the_results": {"notes": ["By their coarse meshes of k-points, the list's energies can be several meV off.", "The crystal's relaxation began in space group R3m with 29 atoms in the primitive cell, and didn't keep that symmetry.", "Spins are opposed in all of the Fe1–Fe2 pairs at 3.56 Å and in all of the Fe2–Fe3 pairs at 3.64 Å.", "This is the lowest state found from 27 collinear starts. The list's distances and energies, per Fe, are from rougher runs with fewer k-points, on one structure close to the final one. With the two compared states relaxed and with the full k-points, this state lies 89 meV per Fe below parallel spins. The list leaves out further states, from −80 up.", "Parallel spins gain 59 meV per Fe by a distortion that changes the crystal's symmetry, to which an opposed order led, and the comparison allows for that."]}}